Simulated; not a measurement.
{"formula": "CrNiB3", "space_group": "Cmcm", "property": "altermagnetism and spin splitting", "method": {"name": "r²SCAN", "program": "dft", "known_error": "Its classing of a given order agreed with a second analysis for all 137 antiferromagnets in our tests, so it is as sure as the calculated order and structure."}, "notes": ["In the calculated order, spins are opposed in all of the Cr–Cr pairs at 2.91 Å and in none at 2.96 Å. The real crystal's pattern can be another.", "The remaining notes are on the crystal's structure and ground state.", "r²SCAN puts the magnetic metals Cr, Fe and Co too low in energy beside many of their compounds, so one that has been made can seem unstable, most of all where that element is among its competing phases.", "r²SCAN can give a metal moments that are too large, or that the real one lacks, and can choose the wrong order."], "structure": {"cell": {"a": 3.032, "b": 17.439, "c": 2.959}, "sites": [["Cr", "4c", 0, 0.0719, 0.25], ["Ni", "4c", 0, 0.7932, 0.25], ["B", "4c", 0, 0.3778, 0.25], ["B", "4c", 0, 0.4751, 0.25], ["B", "4c", 0, 0.6744, 0.25]], "relaxed_in": "r²SCAN", "starting_structure": "a calculated one, made by putting other elements into a structure from the Materials Project or the Crystallography Open Database and relaxing it with the learned potential PET-OMat"}, "values": {"is_altermagnet": false, "largest_spin_moment_within_a_sphere_μB": 1.75}, "ground_state": {"method": "r²SCAN", "program": "dft", "energy_above_hull_meV_per_atom": 6, "magnetic_order": "antiferromagnetic"}, "notes_on_the_results": {"notes": ["It isn't an altermagnet, since a translation takes one spin's atoms to the other's, which makes the two spins' bands the same at every k-point. None of the orders that were searched is one."]}}